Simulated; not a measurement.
{"formula": "NbIr", "space_group": "P4/mmm", "property": "the elastic constants, and the bulk, shear and Young's moduli", "method": {"name": "small strains, starting from the crystal as relaxed in BLYP", "program": "our DFT code", "run_in": "BLYP", "as_run": ["Our DFT code strained the relaxed crystal, in BLYP."], "in_general": "The cell is strained slightly along each independent direction, its atoms are relaxed, and the elastic constants are read from the stresses, in the ground state's own method and magnetic order. The moduli are Hill's means for a dense polycrystal at 0 K. They say how a perfect crystal gives at first, and nothing of when it yields or breaks. Our DFT code, VASP or ABINIT gives the forces and stresses, and our own scripts fit the constants to them. Outside our DFT code they also relax the atoms, and they correct VASP's stress for its cutoff."}, "notes": ["Our DFT code strained the relaxed crystal, in BLYP."], "structure": {"cell": {"a": 2.916, "c": 3.942}, "sites": [["Nb", "1a", 0, 0, 0], ["Ir", "1d", 0.5, 0.5, 0.5]], "relaxed_in": "BLYP", "starting_structure": "a measured one from the Crystallography Open Database"}, "values": {"bulk_modulus_in_GPa": 231, "shear_modulus_in_GPa": 89, "Young's_modulus_in_GPa": 238}, "notes_on_the_results": {"notes": ["Elastic constants in GPa (atoms relaxed under strains of about 2%, x along a and y in the plane of a and b): C₁₁ = 375, C₁₂ = 133, C₁₃ = 168, C₃₃ = 392, C₄₄ = 107, C₆₆ = 42.1.", "A polycrystal, by Hill's mean: bulk modulus 231 GPa, shear modulus 89.4 GPa, Young's modulus 238 GPa, Poisson's ratio 0.33."]}, "run_times": {"this_calculation": ["Our DFT code, BLYP relaxation in a fixed cell for the elastic constants, 4 runs (2 atoms, 16,464 k-points, 1 step): 4 to 10 s each on 16 vCPUs, summing to 30 s."]}}